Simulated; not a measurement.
{"film": "amorphous In–Ga oxide (In:Ga = 1:5)", "defect": "one added Cl", "series": "Added Cl atoms in amorphous In–Ga oxide (In:Ga = 1:5), from site to site", "method": "Plane-wave PAW DFT in our DFT code, at the one k-point (¼, ¼, ¼) and at the film's own fixed lattice. r²SCAN found the structures, with the middle of a smooth cutoff at 330 eV in the searches and then at 540 eV. HSE06, DD-PBE0 and HISS are single points at those structures, at 510 eV. DD-PBE0 has 1/ε∞ = 0.298 of exact exchange, by the film's calculated ε∞, and HISS is a double range-separated hybrid. An even number of electrons was relaxed without spin, and then tested for a lower magnetic state in r²SCAN, but not in the hybrids. \"HSE06, relaxed\" is no single point, but has each structure converged again in HSE06. At each charge DFT relaxed starting structures about the site. Where a first round of those gave a form of the wanted sort, with an even number of electrons, a learned potential proposed more. The lowest form of that sort was taken, which needn't be the lowest in the cell. Where hops were searched, it then settled, step by step, into any lower minimum that it reaches with its charge kept, either over less than 0.2 eV or, if that minimum is no hop away, by a way no higher than its lowest hop. The film wasn't annealed about it. Only the ion Cl⁻ was searched, between the film's atoms or in the place of an O that it pushes out. The first starts lay within about 3.5 Å of the chosen O, and were followed wherever they relaxed to. A formation energy has the Fermi level at the same method's conduction edge, counts Cl from ½Cl₂ at rest, and has Kumagai and Oba's correction for a charge's images. The edges are from a 2×2×2 mesh through Γ. Electrons that spread over more than a quarter of the atoms are the band's, and give no value. Atoms' charges and spins, lengths and harmonic wavenumbers are r²SCAN's, the last with all but the defect's own atoms held. A free energy adds the ideal gases, those atoms' modes and an O₂'s spin states, less the chosen O's three modes for each O of the film that those atoms include or replace, and no other change in the film's vibrations or edges. To see whether the glass itself had relaxed, each of r²SCAN's forms was undone and relaxed, which can miss a gain. A form one hop away wasn't, and may include one. It's the end of a hop that was recorded, and others may end lower. In, Ga and Zn count as bonded to O, F or N within 2.65, 2.35 and 2.5 Å, and to Cl within 0.35 more. Two anions are bonded within 2.1 Å, or 2.3 with Cl. A metal's count of O leaves out an added O₂. Its bond to O is broken or made if it passes that length by 0.15 Å on both sides. Coordinates are in Å from the middle of the defect's anions, or from the O that has most of a lone hole, as are a form's distances to the chosen site and to other forms. The film's change leaves out any atom that is added or taken out, with its bonds.", "film's_making": "The film is modelled by 8 cubic, periodic and stoichiometric cells of 180 atoms, with no surface and no hydrogen of their own. A learned potential cooled each from a melt, at 10 K/ps from 1,900 to 700 K, at no pressure. r²SCAN relaxed the cells to zero pressure, though a cube keeps a shear stress of about 1 GPa, and aged them: it put a vacancy (neutral, and +2) or a proton at each O, or a hydride beside each metal atom, relaxed, undid that and relaxed again, and kept any form that was over 0.04 eV lower with no O–O or metal–metal bond. A wider search can still find lower ones. A sputtered or ALD film isn't made so, and its structure may differ.", "known_errors": "At 30 sites of ten such defects in three compositions, r²SCAN's search was repeated with up to twice the starts and other random shakes. Of their 55 forms, 51 kept their energy within 0.05 eV. The other four differed by 0.3 to 0.5 eV (20 to 35% of r²SCAN's mean gap), two each way, so a search can miss a lower form. In cells four times as large, relaxed again in r²SCAN at the lower cutoff and with no new search, 55 formation energies moved by 0.13 eV, and 39 levels by 0.12 (root mean squares; both about 9% of that gap). Those of charged added O, of two holes and of two trapped electrons moved by up to 0.5. At the same structures, 16 r²SCAN levels differed in VASP by 0.04 eV, and 47 formation energies by 0.08 (root mean squares; 3 and 6% of that gap).", "lab_check": "No energy or level of this defect in an amorphous film was compared with a measurement, so those and their trends with composition are unchecked. In crystals, the enthalpies of making ZnCl₂, GaCl₃ and InCl₃ from their metals' oxides and Cl₂, with O₂ given off, were compared with measured ones, at 298 K and with r²SCAN's harmonic modes. HSE06's were 0.06 eV off for each Cl (a root mean square; 25% of these small enthalpies), within our bar of 0.2 eV, r²SCAN's 28%, DD-PBE0's 24% and HISS's 9%. HSE06's changes between metals were off by 12% of the measured changes, within our bar of 50%. None has dispersion, which would lower these open crystals, so errors may cancel there. HSE06's gap of amorphous InGaZnO₄ is 21% under measured ones, and DD-PBE0's and HISS's are 8 to 9% over.", "cell": {"atoms": "In12 Ga60 O108", "side_Å": 12.97, "film's_density_g/cm³": 5.5}, "site": "cell 1, site 81, an O that was chosen at random, apart from its cell's others", "cell's_gap_eV": {"r²SCAN": 2.09, "HSE06": 3.2, "DD-PBE0": 4.38, "HISS": 4.18, "HSE06, relaxed": 3.23}, "calculated_static_permittivity_in_the_correction": 11.8, "charges": [{"charge": "−1", "starting_structures": "54", "it_is": "a chloride ion", "its_anions": [{"atom": "Cl", "its_metals_(and_how_many_O_each_has)": "In at 2.58 Å (4 O), Ga at 2.65 Å (4 O)", "Bader_charge_e": -0.69}], "from_the_chosen_site_Å": 4.94, "film's_change": {"furthest_move": "O by 0.79 Å", "move_over_0.5_Å": "3 O", "bonds_broken": "2 In–O and 1 Ga–O", "bonds_made": "1 Ga–O"}, "atoms_within_3.5_Å_xyz": "Cl 0.00 0.00 0.00; In 1.79 -0.12 1.86; Ga -1.24 0.85 2.19; O 1.69 -2.09 -0.68; O 0.46 1.45 2.44; Ga -2.09 1.82 -0.86; O 1.72 1.03 -2.11; O -1.55 -0.98 2.28; O -2.57 1.15 0.83; O -1.27 1.09 -2.41; O -1.67 -2.49 -1.03; In -1.83 -0.95 -2.42; Ga 0.12 -3.00 -1.20; O 2.99 1.13 0.73; O 0.23 -1.73 -2.80; Ga 2.52 2.03 -0.80", "its_own_atoms'_wavenumbers_cm⁻¹": [252, 220, 159], "formation_energy_eV": {"r²SCAN": -0.52, "HSE06": -0.54, "DD-PBE0": -1.17, "HISS": -1.29, "HSE06, relaxed": -0.57}, "of_which_the_images'_correction_in_r²SCAN_eV": 0.15, "to_add_for_a_free_energy_eV": {"against": "1 bar of Cl₂", "100 °C": 0.35}}], "notes": ["At charge −1, this is the form into which it settled while its hops were searched, 0.08 eV under the first search's lowest in r²SCAN."], "note_on_the_runs": "A run of rough relaxations has up to four, with the time of all and the steps of the longest.", "run_times": ["rough r²SCAN relaxations of a search, in our DFT code, 17 runs (180 to 181 atoms): 103 to 1,259 s each on 4 vCPUs (AMD EPYC, AMD EPYC 9755, Intel Xeon).", "relaxations with a learned potential, and not DFT (181 atoms): 8 s on one shared H100.", "r²SCAN relaxation and single point, in our DFT code, 3 runs (180 to 181 atoms): 157 to 315 s each on 8 vCPUs (AMD EPYC, Intel Xeon 6975P-C).", "single points in HSE06, DD-PBE0, HISS, with the search for lower states, in our DFT code, 2 runs (181 atoms): 40 to 54 s each on one H100.", "HSE06 relaxation and single point, in our DFT code, 2 runs (181 atoms): 22 to 31 s each on one H100.", "r²SCAN force constants by finite differences, in our DFT code, 3 runs (180 to 181 atoms): 290 to 388 s each on 8 vCPUs (AMD EPYC, AMD EPYC 9755, Intel Xeon).", "the molecule Cl₂ in each method, with its modes, in our DFT code (2 atoms): 158 s on 8 vCPUs (AMD EPYC).", "rough r²SCAN relaxations of a search, in our DFT code (180 atoms): 7 s on one H200.", "r²SCAN relaxation and single point, in our DFT code (180 atoms): 11 s on one H200.", "single points in HSE06, DD-PBE0, HISS, with the search for lower states, in our DFT code (180 atoms): 41 s on one H200.", "HSE06 relaxation and single point, in our DFT code (180 atoms): 24 s on one H200.", "single points in r²SCAN, HSE06, DD-PBE0, HISS, with the search for lower states, in our DFT code (180 atoms): 135 s on one H200.", "single points in HSE06, with the search for lower states, in our DFT code (180 atoms): 35 s on one H200."]}